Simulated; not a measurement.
{"material": "amorphous SiO₂/largely crystalline HfO₂ with an oxide layer of 75% Li and 25% Eu", "family": "dipole layers between amorphous silica and largely crystalline hafnia", "design": {"dopant": "Li", "codopant": "Eu", "share": 25}, "added_cations_1e14_per_cm2": {"Eu": 1.81, "Li": 5.44}, "method": "Learned potentials made this structure. NEP89 quenched the two films, and PET-MAD relaxed them, and then, with every mass set to 25 u, melted the middle of the stack at 5000 K, held it at 3200 K for 4.5 ps, cooled it to 1400 K in 9 ps and then to 100 K, and relaxed it. r²SCAN in VASP at 420 eV (PAW, Γ point, dipole correction) then relaxed it for up to 12 steps, towards 0.12 eV/Å. Atoms tagged 0 stayed where the potentials put them, and those tagged 2 moved as one body. A threshold shift is the vacuum step of a blank, which is the same stack with a layer of HfO₂, less this stack's. The learned potential is poor for open 4f shells, so it melted Y in place of Eu, and only the DFT relaxation tells the two apart. There Eu is trivalent, with its 4f electrons held in the core, so their levels are left out of the gap. Our DFT code has no PAW file of Eu, Gd or Yb with 4f in the core, so VASP calculated these cells. The undoped ones are our DFT code's.", "check_against_measurements": "This method missed its check: for six elements, differences between mean shifts were 0.32 V off, where 0.25 was allowed and predicting no change gives 0.44. That supports a large change's direction, and not its size. The other quantities are unchecked. No measured shift was compared for Eu. No measured shift was compared for Li.", "limits": "There is no silicon channel, gate metal or fixed charge, and the layer was put at the interface by hand. The potentials have no explicit long-range electrostatics. PET-MAD's energies favour large dipoles more than r²SCAN's do, so it probably exaggerates differences between layers. The slab's free faces can set its gap. The melt's height is fixed by an assumed volume for each oxide, which the added thickness mostly repeats.", "note": "This is one small glass. Its step scatters from glass to glass by 0.6 to 1.2 V, depending on the layer, so only the mean of many is a prediction. A state's shares are of its weight inside VASP's PAW spheres, and another division would give other shares.", "zero_of_the_shifts": "The blank only adds HfO₂ to HfO₂, which should shift nothing, yet its vacuum step lies 0.26 ± 0.05 V from that of the stack with no layer, for an unknown cause. So the zero of these shifts is unsure by about that much, and those from the blank were mostly more negative than the measured ones.", "threshold_shift_of_all_cells_V": {"mean": -0.708, "standard_error": 0.075, "cells": 128, "mean_from_the_stack_with_no_layer": -0.443}, "r2SCAN": {"vacuum_step_hafnia_less_silica_eV": -0.883, "slab_gap_eV": 3.959, "highest_filled_state_shares": {"O": 0.95, "Si": 0.02, "Hf": 0.01, "Li": 0.02, "Eu": 0.01}, "lowest_empty_state_shares": {"O": 0.13, "Si": 0.0, "Hf": 0.85, "Li": 0.0, "Eu": 0.02}, "threshold_shift_V": -0.701, "largest_force_left_eV_per_angstrom": 0.065, "dopants": {"Eu": {"effective_coordination_number": 5.49, "oxygen_bond_angstrom": 2.358, "share_of_its_oxygens_on_Si": 0.33, "share_of_its_oxygens_on_Hf": 0.83}, "Li": {"effective_coordination_number": 3.27, "oxygen_bond_angstrom": 1.981, "share_of_its_oxygens_on_Si": 0.8, "share_of_its_oxygens_on_Hf": 0.45}}, "Si_O_Si_bridges": 40, "oxygens_on_one_Si": 16, "O_O_bonds": 0}, "structure_from_the_learned_potentials": {"cell_angstrom": [10.5, 10.5, 28.0], "elements": "O O Si O O O O Si O O O Si O O O Si O Si Si O O O O O O O Si O Si Si O O O Si O O Si O Si O Si O O O O Si O O Si O Si O O O O Si O O Si O O Si Si O O Si Si O Si Si O O O Hf O Hf O Hf Hf Hf Hf Hf O O O O O Hf O O O O O O O Hf O Hf O Hf O Hf O O Hf O Hf O Hf O O O Hf O O O O Hf O O O O O Hf O Hf Hf O O O Hf O Hf O O O O Hf O Hf O O O O Li O Li O Li Li O O Li O Eu Li O Eu", "tags": "01110110011110011111010011011001010100000110011000001100011110110000110111122212122222121112121122212221112212111122212212121121121111112222212111111111111111", "positions_angstrom": [[8.967, 6.445, 8.366], [7.67, 4.58, 12.476], [2.522, 2.524, 11.67], [4.97, 7.081, 9.704], [9.405, 0.626, 8.252], [9.806, 5.529, 13.382], [9.449, 4.848, 10.587], [9.169, 3.607, 6.497], [5.308, 5.463, 5.538], [7.004, 2.126, 13.089], [3.519, 9.434, 12.3], [5.762, 7.605, 13.917], [3.543, 2.737, 15.819], [7.286, 8.563, 8.129], [1.901, 3.538, 7.779], [0.464, 2.502, 13.816], [7.226, 10.415, 9.774], [2.042, 4.344, 9.173], [8.884, 0.011, 9.653], [2.696, 9.554, 9.842], [4.008, 9.13, 7.618], [3.588, 4.78, 9.369], [6.119, 5.39, 7.971], [0.86, 5.498, 9.039], [5.629, 0.138, 11.617], [0.191, 0.965, 14.128], [3.455, 10.267, 8.614], [5.987, 5.094, 10.624], [2.19, 9.805, 11.385], [6.698, 5.622, 6.419], [3.082, 10.198, 5.456], [1.899, 2.926, 13.115], [2.336, 0.606, 7.79], [4.731, 10.241, 12.936], [7.866, 4.524, 6.072], [9.423, 0.811, 10.88], [9.377, 0.523, 6.625], [7.292, 7.122, 6.063], [1.704, 3.716, 6.176], [3.676, 7.601, 5.323], [1.979, 0.696, 6.195], [1.063, 8.929, 12.006], [5.789, 7.151, 12.337], [3.804, 6.419, 7.503], [4.608, 0.813, 9.137], [4.403, 1.448, 15.472], [6.457, 2.325, 10.288], [8.884, 2.026, 6.172], [8.414, 7.812, 9.04], [9.402, 3.874, 8.082], [4.685, 5.792, 8.694], [0.396, 0.261, 6.047], [1.71, 3.327, 10.43], [2.032, 0.989, 11.369], [2.661, 4.949, 5.613], [9.754, 5.168, 8.987], [0.123, 4.007, 5.814], [4.063, 2.854, 11.635], [6.594, 2.929, 14.42], [3.823, 6.868, 17.71], [7.519, 7.422, 10.423], [7.172, 8.71, 6.496], [9.245, 4.541, 12.206], [5.681, 9.245, 13.814], [8.358, 9.813, 6.126], [4.127, 9.036, 6.002], [3.829, 6.07, 5.92], [2.122, 2.226, 5.619], [6.096, 6.67, 10.807], [5.916, 0.844, 10.141], [5.762, 9.239, 5.83], [9.412, 8.939, 9.568], [2.508, 8.953, 14.805], [0.524, 3.037, 17.296], [9.886, 3.059, 12.633], [3.888, 9.472, 21.142], [0.387, 5.59, 22.622], [2.135, 1.635, 22.246], [5.971, 3.503, 11.802], [7.384, 4.228, 21.152], [5.509, 5.766, 18.46], [2.137, 6.887, 22.25], [9.126, 5.638, 20.671], [7.388, 8.035, 22.677], [9.124, 0.387, 20.659], [0.386, 8.033, 22.673], [5.907, 8.875, 16.881], [0.386, 4.224, 21.148], [8.998, 2.276, 17.876], [1.889, 4.758, 16.891], [0.317, 9.873, 19.112], [5.639, 8.357, 20.862], [5.587, 4.592, 16.926], [2.135, 5.637, 20.667], [0.451, 0.873, 17.07], [0.18, 5.655, 15.184], [7.384, 2.782, 22.675], [7.386, 9.474, 21.143], [9.133, 3.111, 20.859], [9.322, 5.801, 18.554], [9.135, 8.357, 20.858], [0.385, 9.472, 21.144], [7.381, 0.34, 22.617], [0.387, 3.413, 15.176], [7.831, 8.09, 16.398], [8.834, 9.788, 16.649], [9.132, 1.637, 22.245], [5.634, 3.111, 20.861], [3.702, 8.618, 16.286], [5.638, 5.639, 20.669], [2.014, 9.133, 17.218], [6.008, 1.889, 15.558], [5.667, 10.414, 18.321], [4.162, 0.25, 16.572], [3.888, 0.338, 22.616], [2.138, 3.108, 20.856], [0.386, 2.781, 22.668], [9.213, 0.304, 18.359], [5.633, 0.388, 20.657], [3.887, 8.032, 22.673], [7.344, 4.472, 18.934], [2.136, 8.358, 20.858], [6.107, 1.812, 18.114], [5.638, 6.886, 22.255], [4.241, 0.914, 13.931], [2.044, 0.23, 18.464], [5.634, 1.633, 22.246], [7.472, 9.809, 18.989], [3.886, 9.815, 19.024], [0.378, 0.34, 22.615], [7.226, 3.225, 17.299], [2.152, 2.215, 18.238], [2.13, 5.845, 18.53], [9.773, 7.435, 15.704], [9.581, 4.788, 16.886], [0.442, 6.895, 18.494], [7.383, 5.591, 22.633], [9.135, 6.888, 22.254], [3.883, 2.78, 22.675], [3.886, 4.224, 21.149], [2.133, 0.385, 20.663], [3.91, 4.623, 19.052], [3.886, 5.59, 22.624], [5.422, 3.976, 13.9], [3.737, 3.097, 17.81], [1.95, 6.025, 14.511], [0.418, 1.717, 10.376], [7.708, 3.681, 15.314], [2.094, 7.906, 13.288], [7.758, 5.407, 14.198], [0.399, 4.31, 19.038], [7.172, 7.252, 14.64], [7.111, 9.224, 11.395], [7.596, 6.842, 17.933], [3.67, 4.878, 15.221], [8.724, 1.517, 12.436], [4.57, 7.05, 14.854], [0.54, 9.703, 15.504]]}, "structure_after_r2SCAN": {"cell_angstrom": [10.5, 10.5, 28.0], "elements": "O O Si O O O O Si O O O Si O O O Si O Si Si O O O O O O O Si O Si Si O O O Si O O Si O Si O Si O O O O Si O O Si O Si O O O O Si O O Si O O Si Si O O Si Si O Si Si O O O Hf O Hf O Hf Hf Hf Hf Hf O O O O O Hf O O O O O O O Hf O Hf O Hf O Hf O O Hf O Hf O Hf O O O Hf O O O O Hf O O O O O Hf O Hf Hf O O O Hf O Hf O O O O Hf O Hf O O O O Li O Li O Li Li O O Li O Eu Li O Eu", "tags": "01110110011110011111010011011001010100000110011000001100011110110000110111122212122222121112121122212221112212111122212212121121121111112222212111111111111111", "positions_angstrom": [[8.967, 6.445, 8.366], [7.659, 4.707, 12.386], [2.604, 2.573, 11.59], [4.948, 7.136, 9.658], [9.405, 0.626, 8.252], [9.791, 5.682, 13.302], [9.433, 4.917, 10.554], [9.169, 3.607, 6.497], [5.308, 5.463, 5.538], [7.155, 2.23, 12.93], [3.63, 9.511, 12.167], [5.84, 7.769, 13.823], [3.637, 2.929, 15.665], [7.286, 8.563, 8.129], [1.901, 3.538, 7.779], [0.539, 2.693, 13.682], [7.255, 10.444, 9.736], [2.043, 4.363, 9.154], [8.915, 0.009, 9.658], [2.637, 9.573, 9.822], [4.008, 9.13, 7.618], [3.577, 4.804, 9.372], [6.119, 5.39, 7.971], [0.86, 5.498, 9.039], [5.691, 0.319, 11.556], [0.191, 1.16, 13.928], [3.455, 10.267, 8.614], [5.936, 5.153, 10.548], [2.22, 9.869, 11.384], [6.698, 5.622, 6.419], [3.082, 10.198, 5.456], [2.006, 3.062, 13.022], [2.336, 0.606, 7.79], [4.783, 10.376, 12.834], [7.866, 4.524, 6.072], [9.473, 0.795, 10.889], [9.377, 0.523, 6.625], [7.292, 7.122, 6.063], [1.704, 3.716, 6.176], [3.676, 7.601, 5.323], [1.979, 0.696, 6.195], [1.121, 9.046, 12.13], [5.77, 7.245, 12.274], [3.804, 6.419, 7.503], [4.608, 0.813, 9.137], [4.503, 1.65, 15.307], [6.513, 2.411, 10.078], [8.884, 2.026, 6.172], [8.414, 7.812, 9.04], [9.402, 3.874, 8.082], [4.685, 5.792, 8.694], [0.396, 0.261, 6.047], [1.724, 3.335, 10.391], [2.082, 1.043, 11.357], [2.661, 4.949, 5.613], [9.754, 5.168, 8.987], [0.123, 4.007, 5.814], [4.149, 2.873, 11.486], [6.714, 3.069, 14.233], [3.929, 7.128, 17.543], [7.509, 7.446, 10.408], [7.172, 8.71, 6.496], [9.239, 4.664, 12.156], [5.791, 9.404, 13.675], [8.358, 9.813, 6.126], [4.127, 9.036, 6.002], [3.829, 6.07, 5.92], [2.122, 2.226, 5.619], [6.071, 6.73, 10.76], [5.969, 0.919, 10.048], [5.762, 9.239, 5.83], [9.424, 8.932, 9.57], [2.749, 9.152, 14.648], [0.612, 3.28, 17.099], [9.95, 3.219, 12.529], [4.008, 9.773, 20.879], [0.506, 5.892, 22.358], [2.255, 1.937, 21.982], [6.051, 3.525, 11.643], [7.503, 4.529, 20.889], [5.624, 6.022, 18.229], [2.256, 7.189, 21.987], [9.246, 5.94, 20.407], [7.508, 8.337, 22.413], [9.244, 0.689, 20.395], [0.506, 8.335, 22.409], [6.031, 9.133, 16.701], [0.505, 4.526, 20.884], [9.114, 2.536, 17.662], [1.928, 5.058, 16.627], [0.434, 10.145, 18.865], [5.758, 8.659, 20.598], [5.731, 4.846, 16.708], [2.255, 5.938, 20.403], [0.566, 1.135, 16.85], [0.276, 5.878, 15.03], [7.503, 3.084, 22.411], [7.505, 9.775, 20.879], [9.252, 3.413, 20.595], [9.438, 6.088, 18.319], [9.255, 8.659, 20.595], [0.504, 9.774, 20.88], [7.5, 0.642, 22.353], [0.484, 3.617, 15.02], [7.926, 8.362, 16.208], [8.948, 10.037, 16.423], [9.251, 1.939, 21.981], [5.754, 3.413, 20.597], [3.852, 8.856, 16.187], [5.757, 5.941, 20.405], [2.128, 9.378, 17.026], [6.115, 2.029, 15.359], [5.787, 10.718, 18.132], [4.27, 0.49, 16.437], [4.007, 0.639, 22.352], [2.257, 3.41, 20.592], [0.506, 3.082, 22.404], [9.344, 0.568, 18.108], [5.753, 0.69, 20.393], [4.006, 8.334, 22.409], [7.467, 4.759, 18.708], [2.256, 8.66, 20.595], [6.221, 2.107, 17.907], [5.757, 7.188, 21.991], [4.279, 1.065, 13.794], [2.151, 0.503, 18.223], [5.753, 1.935, 21.982], [7.596, 10.104, 18.75], [4.003, 10.078, 18.788], [0.497, 0.642, 22.352], [7.354, 3.5, 17.107], [2.24, 2.493, 18.027], [2.227, 6.102, 18.296], [9.869, 7.647, 15.534], [9.647, 5.022, 16.68], [0.564, 7.159, 18.252], [7.502, 5.892, 22.369], [9.254, 7.19, 21.991], [4.002, 3.082, 22.411], [4.006, 4.526, 20.886], [2.253, 0.687, 20.399], [4.02, 4.882, 18.797], [4.005, 5.892, 22.361], [5.481, 4.036, 13.699], [3.87, 3.322, 17.618], [1.992, 6.25, 14.223], [0.43, 1.768, 10.371], [7.8, 3.862, 15.122], [2.283, 7.948, 13.24], [7.848, 5.608, 14.093], [0.519, 4.603, 18.797], [7.272, 7.44, 14.502], [7.046, 9.271, 11.373], [7.723, 7.125, 17.735], [3.734, 5.066, 14.972], [8.949, 1.489, 12.534], [4.672, 7.237, 14.787], [0.668, 9.843, 15.238]]}, "run_times": ["melt and quench of 2 cells with the learned potential PET-MAD, 64 runs (158 atoms): 2,385 to 8,023 s each on 4 vCPUs (AMD EPYC, Intel Xeon).", "r²SCAN relaxation in VASP, 128 runs (158 atoms): 841 to 3,343 s each on 16 vCPUs (AMD EPYC, Intel Xeon).", "HSE06 single point in VASP, 4 runs (158 atoms): 1,158 to 1,667 s each on 16 vCPUs (AMD EPYC, Intel Xeon)."]}